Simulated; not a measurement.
{"formula": "Li2YBiTe4", "space_group": "P2/m", "property": "refractive index and optical absorption", "method": {"name": "r²SCAN with spin–orbit coupling, by independent particles, with the shift that would give HSE06's gap without the coupling, and without excitons, local fields or phonons", "program": "dft", "known_error": "In our tests it missed 15 measured gaps of compounds of Tl, Pb or Bi by 0.4 eV on average, mostly too low, and eight refractive indices were 4% too high."}, "notes": ["Each transition is smeared by 0.1 eV, which limits how well an onset is placed.", "The remaining notes are on the crystal's structure and ground state.", "Without spin–orbit coupling, the gap in r²SCAN+rVV10 of a compound of Pb, Bi or Po can be far wider than the real one, as it is in PbTe and Bi₂Te₃.", "With spin–orbit coupling a gap in r²SCAN+rVV10 is usually too narrow, so it needn't be nearer the real one than the gap without."], "values": {"refractive_index_at_long_wavelengths": 3.45, "electronic_permittivity": 11.9, "refractive_index_at_589_nm": 4.38, "refractive_index_at_589_nm_by_polarisation": {"along b": 4.18, "at 9° from a": 4.2, "nearly perpendicular to the ab plane": 4.79}, "birefringence_at_long_wavelengths": 0.205, "birefringence_at_589_nm": 0.615, "abbe_number": null, "onset_of_direct_absorption_at_1_per_μm_eV": 1.42, "onset_above_band_gap_eV": 0.18, "onset_of_direct_absorption_at_10_per_μm_eV": 1.76, "direct_absorption_at_589_nm_per_μm": 33, "efficiency_of_an_ideal_solar_cell_0.5_μm_thick_by_direct_absorption_percent": 28.2}, "structure": {"cell": {"a": 7.476, "b": 4.348, "c": 7.565, "beta": 109.72}, "sites": [["Li", "1a", 0, 0, 0], ["Li", "1f", 0, 0.5, 0.5], ["Y", "1e", 0.5, 0.5, 0], ["Bi", "1g", 0.5, 0, 0.5], ["Te", "2m", 0.2439, 0, 0.7505], ["Te", "2n", 0.2393, 0.5, 0.2428]], "relaxed_in": "r²SCAN+rVV10", "starting_structure": "a calculated one from the Alexandria database"}, "ground_state": {"method": "r²SCAN+rVV10", "program": "dft", "energy_above_hull_meV_per_atom": 10, "magnetic_order": "none"}, "notes_on_the_results": {"notes": ["Every transition is moved up by 0.21 eV, which without the coupling would make the least direct gap 2.05 eV, as in HSE06. The coupling narrows r²SCAN's least direct gap by 0.71 eV, to 1.13 eV, which the shift makes 1.35 eV. It narrows r²SCAN's band gap by 0.53 eV, and the same change turns the 1.77 eV in HSE06 into 1.24 eV.", "Some polarisation reaches 1 per μm at 1.38 eV, and at 1.58 eV all of them do, a spread of 0.21 eV. The first polarisation lies along b and the last nearly perpendicular to the ab plane, 90° apart.", "Up to 8 eV, the mean ε₂, smoothed by 0.1 eV, has peaks of 16 at 2.3 eV and 18 at 3.6 eV.", "Light of 589 nm lies above the direct gap, so the index there is the real part of a complex one, which we haven't tested and which can change fast with the wavelength. The mean index doesn't rise from 656 nm to 486, where it is 4.68 and 3.31, so it has no Abbe number.", "Sunlight (AM1.5G) offers 37.9 mA/cm² above the band gap of 1.24 eV, of which a film 500 nm thick on a mirror, with no reflection at its front, absorbs 32.4 by direct transitions. With only the radiative loss of a perfect absorber with that gap, a film's efficiency would be 28.2%.", "Without the coupling, by the same functional and shift, absorption would reach 1 per μm at 2.14 eV, which is 0.37 eV above its band gap of 1.77 eV; the spread between polarisations would be 0.13 eV; at 589 nm the absorption would be 0.39 per μm and the index 4.18; a film's efficiency would be 16.3%."]}, "run_times": {"this_property": ["r²SCAN single point, 2 runs (8 atoms): 8 s (48 k-points) and 17 s (168 k-points) on 4 vCPUs (Intel Xeon).", "r²SCAN single point with band energies, 2 runs (8 atoms, 48 k-points): 20 s (bands at 54 k-points) and 26 s (bands at 110 k-points) on 4 vCPUs (Intel Xeon).", "HSE06 single point with band energies (8 atoms, 48 k-points, bands at 7 k-points): 11 s on 16 vCPUs (AMD EPYC).", "r²SCAN+SOC single point with band energies (8 atoms, 48 k-points, with a search for the band edges over many further k-points): 17 s on 16 vCPUs (Intel Xeon).", "r²SCAN+SOC single point with independent-particle optics (8 atoms, 54 k-points, 1,458-point k-mesh for the optics, 190 bands): 7.5 min on 16 vCPUs (AMD EPYC).", "r²SCAN single point with independent-particle optics (8 atoms, 54 k-points, 1,458-point k-mesh for the optics, 95 bands): 46 s on 16 vCPUs (Intel Xeon).", "r²SCAN single point with independent-particle optics (8 atoms, 80 k-points, 95 bands, k·p interpolation between the k-points): 60 s on 4 vCPUs (Intel Xeon).", "Together these used 2.5 vCPU-hours."]}}